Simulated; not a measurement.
{"series": "A molecule breaks one of a surface atom's bonds (the etchant: H₂O; the proton's relay: none; the surface: Si₀.₅Ge₀.₅(100)-(2×1), with one H on each dimer atom; the site: 2; the bond: to *Si (a back bond); the atom's bonds to the solid: 3)", "what_changes": "the atom's end groups", "about": "These values are gathered from the members' own records, and the series may have further members that aren't given here. A pair of members is compared in the methods that have both. The methods disagree on it if two put it in opposite orders, each by more than any stated margin, and it's otherwise too close to tell if one is within that margin. Signs are counted likewise. A percentage is null where the mean size is within the margin. Agreement between methods doesn't show that they're right.", "quantities": [{"quantity": "the barrier from the lowest earlier minimum on the surface to the saddle, in eV", "methods_and_checks": ["Plane-wave PAW DFT on slabs in VASP 6.6.1, with no zero-point terms. A learned potential proposed the structures, r²SCAN+rVV10 converged them, and any other method is a single point on those. Where 17 saddles from the same search were set against experiments, mostly for small molecules on silicon and metals, r²SCAN+rVV10's energy from the gas was off by 0.38 eV on average (70% of their mean size), and too low in 16. Against seven measured activation energies of eliminations from silanes, halodisilanes and germanes in the gas, r²SCAN+rVV10 with zero-point terms was off by 0.18 eV on average (8%), and missed our mark on the changes between like reactions (0.28 eV off, or about 100% of their mean size). On those molecules ωB97M-V (7%) and CCSD(T) (5%) met our marks. The highest step of one atom's removal didn't predict the measured activation energies of eight whole etches of Si and SiO₂, and missed our mark. Three of those, all by halogens or their atoms, had a stage for which no path to a stable product was found, and the other five were off by 0.8 eV on average (about 80%). These checks, and any counts of repeated searches, are from calculations in our DFT code, another code. The quickest 26 of 28 steps that were searched afresh in both codes had the same sort of outcome, though in one a search found only a part of the path. Their r²SCAN+rVV10 barriers and other energies differed by a mean 0.018 eV (under 2%), and by at most 0.05 eV but for two reaction energies (0.13 and 0.28 eV), whose searches probably found different products. The other 2 weren't compared. RPBE has no dispersion term, so can put a state that dispersion binds, as it does a large adsorbed molecule, far too high. The methods' agreement is therefore also counted without it. A value “on a cluster” is a hybrid's on the slab, corrected to the named method on a cluster that is cut from it, and so isn't independent of that hybrid's."], "members": [{"member": "(OH)", "note": "Its own record lists a doubt.", "r²SCAN+rVV10": 1.58, "HSE06-D3(BJ)": 1.61, "rev-vdW-DF2": 1.54, "RPBE": 1.7, "ωB97M-V on a cluster": 1.62}, {"member": "H", "note": "Its own record lists a doubt.", "r²SCAN+rVV10": 1.55, "HSE06-D3(BJ)": 1.57, "rev-vdW-DF2": 1.46, "RPBE": 1.54, "ωB97M-V on a cluster": 1.66}], "agreement": {"margin": 0.03, "all methods but RPBE and ωB97M-V on a cluster": {"on_each_member's_sign": {"agree": 2, "disagree": 0}, "on_each_pair's_order": {"agree": 0, "disagree": 0, "too_close_to_tell": 1}}, "all methods": {"on_each_member's_sign": {"agree": 2, "disagree": 0}, "on_each_pair's_order": {"agree": 0, "disagree": 1}}, "HSE06-D3(BJ) against r²SCAN+rVV10": {"on_each_member's_sign": {"agree": 2, "disagree": 0}, "on_each_pair's_order": {"agree": 0, "disagree": 0, "too_close_to_tell": 1}, "mean_difference": 0.025, "mean_absolute_difference_as_percent_of_the_mean_size": 1.6, "mean_absolute_difference_in_changes_between_members_as_percent_of_their_mean_size": 33.3}, "rev-vdW-DF2 against r²SCAN+rVV10": {"on_each_member's_sign": {"agree": 2, "disagree": 0}, "on_each_pair's_order": {"agree": 0, "disagree": 0, "too_close_to_tell": 1}, "mean_difference": -0.065, "mean_absolute_difference_as_percent_of_the_mean_size": 4.2, "mean_absolute_difference_in_changes_between_members_as_percent_of_their_mean_size": 166.7}, "RPBE against r²SCAN+rVV10": {"on_each_member's_sign": {"agree": 2, "disagree": 0}, "on_each_pair's_order": {"agree": 0, "disagree": 0, "too_close_to_tell": 1}, "mean_difference": 0.055, "mean_absolute_difference_as_percent_of_the_mean_size": 4.2, "mean_absolute_difference_in_changes_between_members_as_percent_of_their_mean_size": 433.3}, "ωB97M-V on a cluster against r²SCAN+rVV10": {"on_each_member's_sign": {"agree": 2, "disagree": 0}, "on_each_pair's_order": {"agree": 0, "disagree": 0, "too_close_to_tell": 1}, "mean_difference": 0.075, "mean_absolute_difference_as_percent_of_the_mean_size": 4.8, "mean_absolute_difference_in_changes_between_members_as_percent_of_their_mean_size": 233.3}}}, {"quantity": "the largest rise on the whole way from the reactants to the products, any desorption included, in eV", "methods_and_checks": ["Plane-wave PAW DFT on slabs in VASP 6.6.1, with no zero-point terms. A learned potential proposed the structures, r²SCAN+rVV10 converged them, and any other method is a single point on those. Where 17 saddles from the same search were set against experiments, mostly for small molecules on silicon and metals, r²SCAN+rVV10's energy from the gas was off by 0.38 eV on average (70% of their mean size), and too low in 16. Against seven measured activation energies of eliminations from silanes, halodisilanes and germanes in the gas, r²SCAN+rVV10 with zero-point terms was off by 0.18 eV on average (8%), and missed our mark on the changes between like reactions (0.28 eV off, or about 100% of their mean size). On those molecules ωB97M-V (7%) and CCSD(T) (5%) met our marks. The highest step of one atom's removal didn't predict the measured activation energies of eight whole etches of Si and SiO₂, and missed our mark. Three of those, all by halogens or their atoms, had a stage for which no path to a stable product was found, and the other five were off by 0.8 eV on average (about 80%). These checks, and any counts of repeated searches, are from calculations in our DFT code, another code. The quickest 26 of 28 steps that were searched afresh in both codes had the same sort of outcome, though in one a search found only a part of the path. Their r²SCAN+rVV10 barriers and other energies differed by a mean 0.018 eV (under 2%), and by at most 0.05 eV but for two reaction energies (0.13 and 0.28 eV), whose searches probably found different products. The other 2 weren't compared. RPBE has no dispersion term, so can put a state that dispersion binds, as it does a large adsorbed molecule, far too high. The methods' agreement is therefore also counted without it. A value “on a cluster” is a hybrid's on the slab, corrected to the named method on a cluster that is cut from it, and so isn't independent of that hybrid's."], "members": [{"member": "(OH)", "note": "Its own record lists a doubt.", "r²SCAN+rVV10": 1.58, "HSE06-D3(BJ)": 1.61, "rev-vdW-DF2": 1.54, "RPBE": 1.7, "ωB97M-V on a cluster": 1.62}, {"member": "H", "note": "Its own record lists a doubt.", "r²SCAN+rVV10": 1.55, "HSE06-D3(BJ)": 1.57, "rev-vdW-DF2": 1.46, "RPBE": 1.66, "ωB97M-V on a cluster": 1.66}], "agreement": {"margin": 0.03, "all methods but RPBE and ωB97M-V on a cluster": {"on_each_member's_sign": {"agree": 2, "disagree": 0}, "on_each_pair's_order": {"agree": 0, "disagree": 0, "too_close_to_tell": 1}}, "all methods": {"on_each_member's_sign": {"agree": 2, "disagree": 0}, "on_each_pair's_order": {"agree": 0, "disagree": 1}}, "HSE06-D3(BJ) against r²SCAN+rVV10": {"on_each_member's_sign": {"agree": 2, "disagree": 0}, "on_each_pair's_order": {"agree": 0, "disagree": 0, "too_close_to_tell": 1}, "mean_difference": 0.025, "mean_absolute_difference_as_percent_of_the_mean_size": 1.6, "mean_absolute_difference_in_changes_between_members_as_percent_of_their_mean_size": 33.3}, "rev-vdW-DF2 against r²SCAN+rVV10": {"on_each_member's_sign": {"agree": 2, "disagree": 0}, "on_each_pair's_order": {"agree": 0, "disagree": 0, "too_close_to_tell": 1}, "mean_difference": -0.065, "mean_absolute_difference_as_percent_of_the_mean_size": 4.2, "mean_absolute_difference_in_changes_between_members_as_percent_of_their_mean_size": 166.7}, "RPBE against r²SCAN+rVV10": {"on_each_member's_sign": {"agree": 2, "disagree": 0}, "on_each_pair's_order": {"agree": 0, "disagree": 0, "too_close_to_tell": 1}, "mean_difference": 0.115, "mean_absolute_difference_as_percent_of_the_mean_size": 7.3, "mean_absolute_difference_in_changes_between_members_as_percent_of_their_mean_size": 33.3}, "ωB97M-V on a cluster against r²SCAN+rVV10": {"on_each_member's_sign": {"agree": 2, "disagree": 0}, "on_each_pair's_order": {"agree": 0, "disagree": 0, "too_close_to_tell": 1}, "mean_difference": 0.075, "mean_absolute_difference_as_percent_of_the_mean_size": 4.8, "mean_absolute_difference_in_changes_between_members_as_percent_of_their_mean_size": 233.3}}}, {"quantity": "the saddle's energy from the gas, in eV", "methods_and_checks": ["Plane-wave PAW DFT on slabs in VASP 6.6.1, with no zero-point terms. A learned potential proposed the structures, r²SCAN+rVV10 converged them, and any other method is a single point on those. Where 17 saddles from the same search were set against experiments, mostly for small molecules on silicon and metals, r²SCAN+rVV10's energy from the gas was off by 0.38 eV on average (70% of their mean size), and too low in 16. Against seven measured activation energies of eliminations from silanes, halodisilanes and germanes in the gas, r²SCAN+rVV10 with zero-point terms was off by 0.18 eV on average (8%), and missed our mark on the changes between like reactions (0.28 eV off, or about 100% of their mean size). On those molecules ωB97M-V (7%) and CCSD(T) (5%) met our marks. The highest step of one atom's removal didn't predict the measured activation energies of eight whole etches of Si and SiO₂, and missed our mark. Three of those, all by halogens or their atoms, had a stage for which no path to a stable product was found, and the other five were off by 0.8 eV on average (about 80%). These checks, and any counts of repeated searches, are from calculations in our DFT code, another code. The quickest 26 of 28 steps that were searched afresh in both codes had the same sort of outcome, though in one a search found only a part of the path. Their r²SCAN+rVV10 barriers and other energies differed by a mean 0.018 eV (under 2%), and by at most 0.05 eV but for two reaction energies (0.13 and 0.28 eV), whose searches probably found different products. The other 2 weren't compared. RPBE has no dispersion term, so can put a state that dispersion binds, as it does a large adsorbed molecule, far too high. The methods' agreement is therefore also counted without it. A value “on a cluster” is a hybrid's on the slab, corrected to the named method on a cluster that is cut from it, and so isn't independent of that hybrid's."], "members": [{"member": "(OH)", "note": "Its own record lists a doubt.", "r²SCAN+rVV10": 1.06, "HSE06-D3(BJ)": 1.12, "rev-vdW-DF2": 1.05, "RPBE": 1.54, "ωB97M-V on a cluster": 1.16}, {"member": "H", "note": "Its own record lists a doubt.", "r²SCAN+rVV10": 1.29, "HSE06-D3(BJ)": 1.33, "rev-vdW-DF2": 1.24, "RPBE": 1.66, "ωB97M-V on a cluster": 1.4}], "agreement": {"margin": 0.03, "all methods but RPBE and ωB97M-V on a cluster": {"on_each_member's_sign": {"agree": 2, "disagree": 0}, "on_each_pair's_order": {"agree": 1, "disagree": 0}}, "all methods": {"on_each_member's_sign": {"agree": 2, "disagree": 0}, "on_each_pair's_order": {"agree": 1, "disagree": 0}}, "HSE06-D3(BJ) against r²SCAN+rVV10": {"on_each_member's_sign": {"agree": 2, "disagree": 0}, "on_each_pair's_order": {"agree": 1, "disagree": 0}, "mean_difference": 0.05, "mean_absolute_difference_as_percent_of_the_mean_size": 4.3, "mean_absolute_difference_in_changes_between_members_as_percent_of_their_mean_size": 8.7}, "rev-vdW-DF2 against r²SCAN+rVV10": {"on_each_member's_sign": {"agree": 2, "disagree": 0}, "on_each_pair's_order": {"agree": 1, "disagree": 0}, "mean_difference": -0.03, "mean_absolute_difference_as_percent_of_the_mean_size": 2.6, "mean_absolute_difference_in_changes_between_members_as_percent_of_their_mean_size": 17.4}, "RPBE against r²SCAN+rVV10": {"on_each_member's_sign": {"agree": 2, "disagree": 0}, "on_each_pair's_order": {"agree": 1, "disagree": 0}, "mean_difference": 0.425, "mean_absolute_difference_as_percent_of_the_mean_size": 36.2, "mean_absolute_difference_in_changes_between_members_as_percent_of_their_mean_size": 47.8}, "ωB97M-V on a cluster against r²SCAN+rVV10": {"on_each_member's_sign": {"agree": 2, "disagree": 0}, "on_each_pair's_order": {"agree": 1, "disagree": 0}, "mean_difference": 0.105, "mean_absolute_difference_as_percent_of_the_mean_size": 8.9, "mean_absolute_difference_in_changes_between_members_as_percent_of_their_mean_size": 4.3}}}, {"quantity": "the adsorption energy, in eV", "methods_and_checks": ["Plane-wave PAW DFT on slabs in VASP 6.6.1, with no zero-point terms. A learned potential proposed the structures, r²SCAN+rVV10 converged them, and any other method is a single point on those. Where 17 saddles from the same search were set against experiments, mostly for small molecules on silicon and metals, r²SCAN+rVV10's energy from the gas was off by 0.38 eV on average (70% of their mean size), and too low in 16. Against seven measured activation energies of eliminations from silanes, halodisilanes and germanes in the gas, r²SCAN+rVV10 with zero-point terms was off by 0.18 eV on average (8%), and missed our mark on the changes between like reactions (0.28 eV off, or about 100% of their mean size). On those molecules ωB97M-V (7%) and CCSD(T) (5%) met our marks. The highest step of one atom's removal didn't predict the measured activation energies of eight whole etches of Si and SiO₂, and missed our mark. Three of those, all by halogens or their atoms, had a stage for which no path to a stable product was found, and the other five were off by 0.8 eV on average (about 80%). These checks, and any counts of repeated searches, are from calculations in our DFT code, another code. The quickest 26 of 28 steps that were searched afresh in both codes had the same sort of outcome, though in one a search found only a part of the path. Their r²SCAN+rVV10 barriers and other energies differed by a mean 0.018 eV (under 2%), and by at most 0.05 eV but for two reaction energies (0.13 and 0.28 eV), whose searches probably found different products. The other 2 weren't compared. RPBE has no dispersion term, so can put a state that dispersion binds, as it does a large adsorbed molecule, far too high. The methods' agreement is therefore also counted without it. A value “on a cluster” is a hybrid's on the slab, corrected to the named method on a cluster that is cut from it, and so isn't independent of that hybrid's."], "members": [{"member": "(OH)", "note": "Its own record lists a doubt.", "r²SCAN+rVV10": -0.53, "HSE06-D3(BJ)": -0.49, "rev-vdW-DF2": -0.49, "RPBE": -0.16, "ωB97M-V on a cluster": -0.47}, {"member": "H", "note": "Its own record lists a doubt.", "r²SCAN+rVV10": -0.26, "HSE06-D3(BJ)": -0.24, "rev-vdW-DF2": -0.22, "RPBE": 0.13, "ωB97M-V on a cluster": -0.26}], "agreement": {"margin": 0.03, "all methods but RPBE and ωB97M-V on a cluster": {"on_each_member's_sign": {"agree": 2, "disagree": 0}, "on_each_pair's_order": {"agree": 1, "disagree": 0}}, "all methods": {"on_each_member's_sign": {"agree": 1, "disagree": 1}, "on_each_pair's_order": {"agree": 1, "disagree": 0}}, "HSE06-D3(BJ) against r²SCAN+rVV10": {"on_each_member's_sign": {"agree": 2, "disagree": 0}, "on_each_pair's_order": {"agree": 1, "disagree": 0}, "mean_difference": 0.03, "mean_absolute_difference_as_percent_of_the_mean_size": 7.6, "mean_absolute_difference_in_changes_between_members_as_percent_of_their_mean_size": 7.4}, "rev-vdW-DF2 against r²SCAN+rVV10": {"on_each_member's_sign": {"agree": 2, "disagree": 0}, "on_each_pair's_order": {"agree": 1, "disagree": 0}, "mean_difference": 0.04, "mean_absolute_difference_as_percent_of_the_mean_size": 10.1, "mean_absolute_difference_in_changes_between_members_as_percent_of_their_mean_size": 0.0}, "RPBE against r²SCAN+rVV10": {"on_each_member's_sign": {"agree": 1, "disagree": 1}, "on_each_pair's_order": {"agree": 1, "disagree": 0}, "mean_difference": 0.38, "mean_absolute_difference_as_percent_of_the_mean_size": 96.2, "mean_absolute_difference_in_changes_between_members_as_percent_of_their_mean_size": 7.4}, "ωB97M-V on a cluster against r²SCAN+rVV10": {"on_each_member's_sign": {"agree": 2, "disagree": 0}, "on_each_pair's_order": {"agree": 1, "disagree": 0}, "mean_difference": 0.03, "mean_absolute_difference_as_percent_of_the_mean_size": 7.6, "mean_absolute_difference_in_changes_between_members_as_percent_of_their_mean_size": 22.2}}}, {"quantity": "the reaction energy, in eV", "methods_and_checks": ["Plane-wave PAW DFT on slabs in VASP 6.6.1, with no zero-point terms. A learned potential proposed the structures, r²SCAN+rVV10 converged them, and any other method is a single point on those. Where 17 saddles from the same search were set against experiments, mostly for small molecules on silicon and metals, r²SCAN+rVV10's energy from the gas was off by 0.38 eV on average (70% of their mean size), and too low in 16. Against seven measured activation energies of eliminations from silanes, halodisilanes and germanes in the gas, r²SCAN+rVV10 with zero-point terms was off by 0.18 eV on average (8%), and missed our mark on the changes between like reactions (0.28 eV off, or about 100% of their mean size). On those molecules ωB97M-V (7%) and CCSD(T) (5%) met our marks. The highest step of one atom's removal didn't predict the measured activation energies of eight whole etches of Si and SiO₂, and missed our mark. Three of those, all by halogens or their atoms, had a stage for which no path to a stable product was found, and the other five were off by 0.8 eV on average (about 80%). These checks, and any counts of repeated searches, are from calculations in our DFT code, another code. The quickest 26 of 28 steps that were searched afresh in both codes had the same sort of outcome, though in one a search found only a part of the path. Their r²SCAN+rVV10 barriers and other energies differed by a mean 0.018 eV (under 2%), and by at most 0.05 eV but for two reaction energies (0.13 and 0.28 eV), whose searches probably found different products. The other 2 weren't compared. RPBE has no dispersion term, so can put a state that dispersion binds, as it does a large adsorbed molecule, far too high. The methods' agreement is therefore also counted without it. A value “on a cluster” is a hybrid's on the slab, corrected to the named method on a cluster that is cut from it, and so isn't independent of that hybrid's."], "members": [{"member": "(OH)", "note": "Its own record lists a doubt. It's to the lowest product found. The path's own is -0.52 eV in r²SCAN+rVV10.", "r²SCAN+rVV10": -0.58, "HSE06-D3(BJ)": -0.38, "rev-vdW-DF2": -0.48, "RPBE": -0.03}, {"member": "H", "note": "Its own record lists a doubt. It's to the lowest product found. The path's own is -0.19 eV in r²SCAN+rVV10.", "r²SCAN+rVV10": -0.26, "HSE06-D3(BJ)": -0.11, "rev-vdW-DF2": -0.18, "RPBE": 0.2}], "agreement": {"margin": 0.03, "all methods but RPBE": {"on_each_member's_sign": {"agree": 2, "disagree": 0}, "on_each_pair's_order": {"agree": 1, "disagree": 0}}, "all methods": {"on_each_member's_sign": {"agree": 0, "disagree": 1, "too_close_to_tell": 1}, "on_each_pair's_order": {"agree": 1, "disagree": 0}}, "HSE06-D3(BJ) against r²SCAN+rVV10": {"on_each_member's_sign": {"agree": 2, "disagree": 0}, "on_each_pair's_order": {"agree": 1, "disagree": 0}, "mean_difference": 0.175, "mean_absolute_difference_as_percent_of_the_mean_size": 41.7, "mean_absolute_difference_in_changes_between_members_as_percent_of_their_mean_size": 15.6}, "rev-vdW-DF2 against r²SCAN+rVV10": {"on_each_member's_sign": {"agree": 2, "disagree": 0}, "on_each_pair's_order": {"agree": 1, "disagree": 0}, "mean_difference": 0.09, "mean_absolute_difference_as_percent_of_the_mean_size": 21.4, "mean_absolute_difference_in_changes_between_members_as_percent_of_their_mean_size": 6.2}, "RPBE against r²SCAN+rVV10": {"on_each_member's_sign": {"agree": 0, "disagree": 1, "too_close_to_tell": 1}, "on_each_pair's_order": {"agree": 1, "disagree": 0}, "mean_difference": 0.505, "mean_absolute_difference_as_percent_of_the_mean_size": 120.2, "mean_absolute_difference_in_changes_between_members_as_percent_of_their_mean_size": 28.1}}}]}